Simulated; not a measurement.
{"formula": "Sc2Hf2O7", "space_group": "C2/m", "property": "phonon spectrum", "method": {"name": "harmonic phonons by finite displacements in r²SCAN", "program": "Our DFT code for the forces and phonopy 4.13 for the interpolation, with our own scripts for the force constants and sums", "known_error": "In our tests of r²SCAN, 11 of 136 crystals with a measured structure had an imaginary mode, and in 7 crystals whose lowest mode was at 20i to 73i cm⁻¹, VASP's lay within 9 cm⁻¹ of it."}, "notes": ["The LO–TO splitting is from Born charges and ε∞ found by perturbation theory in our DFT code with r²SCAN.", "The optical frequencies at Γ are without the shift of the longitudinal modes.", "The zone's boundary is listed only where a wave doubles the cell.", "A negative frequency is an imaginary one.", "Wavevectors q are in the reciprocal axes of the conventional cell. After ≡ comes the shortest equivalent one.", "The values leave out spin–orbit coupling.", "The remaining notes are on the crystal's structure and ground state.", "The gap in r²SCAN is typically 20 to 30% too narrow, by our tests."], "caution": "Some of these results are doubtful; see the notes after them.", "structure": {"cell": {"a": 6.655, "b": 8.94, "c": 5.448, "beta": 100.46}, "sites": [["Sc", "4g", 0, 0.3106, 0], ["Hf", "4i", 0.2584, 0, 0.3964], ["O", "2c", 0, 0, 0.5], ["O", "4i", 0.443, 0, 0.7411], ["O", "8j", 0.2284, 0.1831, 0.1952]], "relaxed_in": "r²SCAN", "starting_structure": "a calculated one from the Alexandria database"}, "values": {"has_imaginary_modes": null, "highest_frequency_cm-1": 999, "optical_frequencies_at_gamma_cm-1": [39, 75, 93, 153, 155, 180, 204, 208, 210, 232, 268, 272, 281, 290, 318, 331, 339, 374, 375, 385, 421, 454, 469, 498, 600, 653, 664, 689, 794, 924], "highest_longitudinal_frequency_at_gamma_cm-1": 999, "frequencies_at_zone_boundary_cm-1": {"q = (0, 0, 1/2)": [17, 27, 71, 81, 99, 129, 133, 172, 180, 210, 217, 218, 230, 252, 259, 283, 313, 313, 320, 327, 371, 394, 427, 434, 442, 443, 558, 623, 660, 685, 771, 797, 930], "q = (1, 0, 1/2) ≡ (0, 1, 1/2)": [38, 70, 86, 93, 104, 115, 124, 134, 192, 199, 203, 210, 250, 253, 268, 294, 327, 335, 342, 355, 361, 412, 419, 432, 445, 494, 542, 550, 598, 715, 763, 785, 930], "q = (1/2, 1/2, 0)": [44, 47, 71, 98, 106, 117, 145, 153, 171, 189, 218, 231, 258, 258, 280, 283, 296, 313, 335, 356, 366, 391, 403, 405, 446, 480, 577, 597, 658, 680, 751, 776, 977], "q = (1/2, 1/2, 1/2)": [47, 59, 87, 103, 105, 120, 154, 176, 176, 196, 207, 220, 235, 248, 267, 298, 302, 311, 343, 350, 384, 397, 421, 430, 437, 488, 542, 560, 631, 730, 744, 771, 958], "q = (1, 0, 0) ≡ (0, 1, 0)": [67, 79, 84, 92, 109, 113, 120, 152, 186, 220, 230, 231, 238, 256, 264, 274, 306, 309, 330, 348, 376, 393, 400, 431, 449, 455, 542, 602, 632, 713, 772, 797, 933]}, "dispersion_cm-1": {"(ζ, 0, 0)": {"ζ = 0": [0, 0, 0, 39, 75, 93, 153, 156, 180, 204, 208, 211, 232, 268, 272, 281, 318, 331, 339, 345, 374, 377, 421, 440, 454, 469, 600, 624, 653, 666, 689, 794, 993], "ζ = 1/2*": [60, 64, 66, 84, 99, 119, 136, 153, 173, 188, 222, 234, 240, 266, 266, 300, 308, 322, 338, 347, 347, 398, 405, 430, 452, 470, 566, 622, 628, 687, 737, 785, 982], "ζ = 1": [67, 79, 84, 92, 109, 113, 120, 152, 186, 220, 230, 231, 238, 256, 264, 274, 306, 309, 330, 348, 376, 393, 400, 431, 449, 455, 542, 602, 632, 713, 772, 797, 933]}, "(0, ζ, 0)": {"ζ = 0": [0, 0, 0, 39, 85, 93, 153, 155, 180, 208, 208, 210, 232, 269, 272, 281, 290, 331, 339, 355, 374, 375, 385, 421, 454, 498, 531, 600, 664, 689, 794, 799, 924], "ζ = 1/6*": [-8, 13, 25, 50, 91, 93, 153, 154, 180, 210, 210, 211, 232, 256, 271, 289, 290, 333, 339, 357, 368, 378, 381, 423, 454, 500, 527, 603, 658, 693, 792, 799, 925], "ζ = 1/2*": [36, 43, 65, 69, 106, 119, 142, 155, 178, 214, 218, 223, 233, 238, 272, 284, 287, 344, 350, 353, 356, 371, 387, 428, 451, 499, 515, 619, 632, 706, 782, 799, 929], "ζ = 1": [67, 79, 84, 92, 109, 113, 120, 152, 186, 220, 230, 231, 238, 256, 264, 274, 306, 309, 330, 348, 376, 393, 400, 431, 449, 455, 542, 602, 632, 713, 772, 797, 933]}, "(0, 0, ζ)": {"ζ = 0": [0, 0, 0, 39, 75, 118, 153, 156, 180, 204, 208, 213, 232, 268, 272, 281, 302, 318, 331, 339, 374, 385, 401, 421, 454, 469, 597, 600, 653, 689, 775, 794, 928], "ζ = 1/6*": [-16, 31, 45, 54, 75, 120, 150, 158, 172, 205, 211, 220, 238, 255, 270, 280, 306, 322, 327, 334, 371, 388, 406, 423, 453, 465, 580, 612, 655, 688, 774, 795, 928], "ζ = 1/4*": [-13, 43, 46, 75, 76, 123, 151, 155, 170, 207, 214, 225, 242, 250, 259, 283, 309, 323, 325, 330, 369, 391, 412, 425, 451, 460, 572, 617, 656, 687, 773, 796, 929], "ζ = 1/2": [17, 27, 71, 81, 99, 129, 133, 172, 180, 210, 217, 218, 230, 252, 259, 283, 313, 313, 320, 327, 371, 394, 427, 434, 442, 443, 558, 623, 660, 685, 771, 797, 930]}}, "density_of_states": {"bin_width_cm-1": 50, "percent_of_modes": [3, 10, 8, 8, 11, 9, 9, 8, 8, 4, 2, 3, 4, 2, 3, 5, 0, 0, 1, 2], "percent_imaginary": "<0.1"}, "mean_frequency_cm-1": null, "zero_point_energy_meV_per_atom": null, "vibrational_entropy_J_per_K_mol_atoms": null, "isochoric_heat_capacity_J_per_K_mol_atoms": null}, "ground_state": {"method": "r²SCAN", "program": "our DFT code", "energy_above_hull_meV_per_atom": 169, "magnetic_order": "none"}, "notes_on_the_results": {"notes": ["The force constants are from frozen waves at 6 distinct wavevectors, on a superlattice that is at least 10 Å across. One more wave was calculated, where the interpolation was imaginary.", "It isn't settled whether any mode is imaginary. The lowest calculated mode is 9i cm⁻¹ at q = (0, 0, 1/5). That mode's stiffness is within the calculation's noise of zero. It has 60% of its kinetic energy on Hf, 24% on O and 16% on Sc, and moves the atoms mostly along b. O moves furthest.", "The sums over the modes don't count as values, since they need every mode to be real, which is in doubt. With every imaginary mode taken as a real one of the same size, the sums over the zone give a mean frequency of 347 cm⁻¹, a zero-point energy of 64.6 meV per atom, and at 298 K an entropy of 21.8 and a heat capacity of 19.3 J/(K·mol of atoms). The lowest gap in the spectrum runs from 800 to 924 cm⁻¹.", "The dispersion's lines are in the reciprocal axes of the conventional cell, and run from Γ up to the wave that doubles the primitive cell. A point with * is interpolated, which is least sure for the lowest branches, and can make a real mode imaginary. At ζ = 0 the longitudinal modes have their shift for that direction. A mode with * that lies below the lowest calculated one may be the interpolation's own error. Here the interpolation may well make the lowest modes too soft."]}, "run_times": {"this_property": ["Our DFT code, r²SCAN single point, 91 runs: from 11 s (11 atoms, 80 k-points) to 39 s (22 atoms, 32 k-points) on 4 vCPUs (AMD EPYC), summing to 45 min.", "Our DFT code, r²SCAN single point, 10 runs (55 atoms, 16 k-points): 26 to 38 s each on 16 vCPUs (AMD EPYC), summing to 5.8 min.", "Our DFT code, r²SCAN DFPT permittivity and Born charges with their ground state (11 atoms, 64 k-points, further k-points of its own for the field's response): 10 s on 16 vCPUs (AMD EPYC).", "phonopy, phonon spectrum and thermal properties from given force constants (11 atoms): 4 s on 4 vCPUs (AMD EPYC).", "phonopy, phonon density of states from given force constants (11 atoms): 2 s on 4 vCPUs (AMD EPYC).", "phonopy, phonon dispersion from given force constants (11 atoms): 2 s on 4 vCPUs (AMD EPYC).", "Together these used 4.6 vCPU-hours."]}}